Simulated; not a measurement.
{"title": "Electromigration: the electrons' wind on dissolved Mg as it jumps into a vacancy of Ru", "method": "Plane-wave PAW DFT, at 570 eV with a Fermi–Dirac smearing of 0.1 eV and no spin–orbit coupling, in a cell of 72 sites at the cold lattice. r²SCAN relaxed this named jump's ends, from shaken starts, and its path, by a nudged elastic band of five images, and searched its start and top for lower electronic states. Other routes through the crystal weren't searched here. On a spline through that band, and with no further relaxation, 9 images (half of them by symmetry) gave self-consistent Hamiltonians on 6×6×6 k-points, which the program projected on s, p and d orbitals on 2×2×2. The highest energy is that of a parabola through the top three. The wind is from our own script, and not from that program. It sets each Hamiltonian into the infinite crystal, solves for the scattered waves at the Fermi level (broadened by 0.06 eV) to all orders, fills them as a current would with one relaxation time for all, and sums their work on the atom and its yielding neighbours. Between images it interpolates the Hamiltonians by a cubic, and takes more points of that wherever the force peaks. PBEsol, RPBE and LAK take the same path, scaled to each one's own volume of the crystal, and start from the same spin state. This is a jump in the bulk, whereas atoms in a thin line mostly move along its boundaries and faces. LAK's energies aren't given.", "our tests": "From cells of 64 sites to ones of 108 or 125, r²SCAN's K changed by 1 to 11% for the own atoms of Al, Cu and Mo, by 9 µΩ·cm (over half of a value near zero) for Rh's, and by 40% for Ni in NiAl. From about 100 sites to twice as many, it changed by 7% for that jump and by 4% for one of Al in CuAl2. Twice as many images changed it by 2% or less for Mn in Cu and Nb in Al3Nb, by 3 and 12 µΩ·cm (17% and nearly all, of values near zero) for Ir in IrAl and Rh in RhSi, and by 6 to 48% for Co in Cu, Rh, Ir, W and Co2Si, whose electronic state seems to switch on the way. A band of 11 images changed it by at most 5% in five crooked jumps, and twice the broadening raised Mo's by 11%. On unrelaxed jumps in PBEsol, a rough second route through the program's own linear response gave the force at the top within about 15% in Cu and Al and 35% in Mo. The single relaxation time is untested, and matters most where electrons and holes nearly cancel.", "lab check": "This method missed its lab check. Against 14 firmly measured effective charges times resistivities, nearly all in noble or simple metals, the main method had the wrong sign in 1 (sodium, whose cold cell distorted), and erred by a factor of 1.7 on average, with a wrong sign counted as tenfold. Against 14 less certain ones it had the wrong sign in 4, and the factor was 3.3. In transition metals its sign was wrong in 3 of 4. Most measurements include the direct force, and laboratories differ severalfold. We found none for Ru, Mo, Rh, Ir, W or a compound.", "host": {"formula": "Ru", "structure": "hcp", "space group": "P6_3/mmc (194)", "a, b and c in r²SCAN, Å": [2.705, 2.705, 4.264]}, "jump": {"sites": "from the Ru site to another", "length, Å": 2.64, "in units of a, b and c": [0.33, 0.67, 0.5], "its path, in r²SCAN": "With its copies this jump leads through the whole crystal."}, "result": {"about": "K is the current's work over the whole jump, divided by the jump's length, the charge e and the current density. It's negative where the atom is pushed along the electrons' flow, towards the anode, and K over the metal's resistivity is the wind's part of this jump's effective charge Z*. The field's direct force isn't in it. An element's measured Z* combines all the jumps that carry it through the crystal, and a solute's also has the flow of vacancies around it.", "the wind's coefficient K, in µΩ·cm, for a current along the jump": {"r²SCAN": 42, "PBEsol": 42, "RPBE": 43, "LAK": 41}, "K with the Fermi level 0.05 eV lower and higher, in r²SCAN": [43, 42], "direction": "As calculated, with the current along the jump, the wind pushes it against the electrons' flow in each method, and their range is 5% of their mean. K's real sign may be the opposite, since this method often had the wrong sign against the few, uncertain measurements in transition metals.", "K for other currents, over the jump's length in their direction, in r²SCAN": {"along c": 48, "across c": 31}, "the size of its mean force at 10 MA/cm², in r²SCAN, eV/µm": 0.042, "the highest energy over the start, with no current, eV": {"r²SCAN": 0.7, "PBEsol": 0.72, "RPBE": 0.66}, "rates": {"about": "The common logarithm of (kT/h) exp(−E/kT), per second, for this jump once the vacancy is there, with the highest energy as E. The prefactor is assumed, so it may be a power of ten or two off. In our tests, larger cells changed such barriers by up to 7%, or by up to about 2.5 powers of ten at 105 °C.", "105 °C": {"r²SCAN": 3.6, "PBEsol": 3.3, "RPBE": 4.1}, "400 °C": {"r²SCAN": 7.9, "PBEsol": 7.8, "RPBE": 8.2}}}, "along the path, in r²SCAN": {"the atom's progress along the jump at each image, Å": [0.15, 0.42, 0.71, 1.02, 1.32, 1.63, 1.93, 2.22, 2.49], "energy at each image, eV": [0.0, 0.12, 0.37, 0.61, 0.7, 0.61, 0.37, 0.12, 0.0], "K in each stretch between images, µΩ·cm": [87, 63, 33, 12, 13, 33, 63, 87], "its nearest atoms in r²SCAN, Å": {"at the start": ["2 Ru at 2.64", "2 Ru at 2.67", "2 Ru at 2.72", "1 Ru at 2.74", "2 Ru at 2.79", "2 Ru at 2.80"], "at the top": ["4 Ru at 2.49", "4 Ru at 2.98"]}, "the whole defect's resistivity, µΩ·cm per at.%": {"by our script, with Ziman's formula, along the jump": {"at the start": 10.5, "at the middle image": 11.3}, "at the start, as a mean over directions": {"by that formula": 12.0, "by the program's own solver, in r²SCAN": 11.6}}}, "series": ["The electrons' wind on dissolved Mg in conductors for wiring", "The electrons' wind on atoms that jump 2.64 Å into a vacancy of Ru"], "structures, in r²SCAN": {"crystal": {"primitive vectors, Å": [[2.7045, 0.0, 0.0], [-1.3523, 2.3422, 0.0], [0.0, 0.0, 4.2635]], "atoms, Å": ["Ru 0 1.5615 1.0659", "Ru 1.3523 0.7807 3.1976"], "supercell, in primitive vectors": [[2, 4, 0], [-4, -2, 0], [0, 0, 3]]}, "the jump's two sites, Å": [[0.0, 1.5615, 1.0659], [0.0, 3.1229, 3.1976]], "the atom and its nearest at the start, from its first site": ["Mg 0 0.082 0.127", "Ru -1.37 -0.808 2.206", "Ru 1.37 -0.808 2.206", "Ru 1.351 2.385 -0.014", "Ru -1.351 2.385 -0.014", "Ru -2.72 0.011 0.015", "Ru 2.72 0.011 0.015", "Ru 0 1.572 -2.172", "Ru -1.349 -0.778 -2.16", "Ru 1.349 -0.778 -2.16", "Ru 1.359 -2.359 0", "Ru -1.359 -2.359 0", "Ru 2.682 1.56 2.127", "Ru -2.682 1.559 2.127", "Ru 0 -3.113 2.131", "Ru 2.695 1.561 -2.115", "Ru -2.695 1.561 -2.115", "Ru 0 -3.112 -2.12", "Ru 0 0.025 4.262", "Ru 0 0.003 -4.253"], "the atom and its nearest at the top, from its first site": ["Mg 0 0.781 1.066", "Ru -1.417 -0.896 2.232", "Ru 1.417 2.457 -0.1", "Ru 1.417 -0.896 2.232", "Ru -1.417 2.457 -0.1", "Ru 2.676 1.542 2.127", "Ru -2.676 0.019 0.005", "Ru -2.676 1.542 2.127", "Ru 2.676 0.019 0.005", "Ru 0 0.001 4.255", "Ru 0 1.56 -2.124", "Ru 1.345 -2.32 0", "Ru -1.345 3.882 2.132", "Ru 1.345 3.882 2.132", "Ru -1.345 -2.32 0", "Ru 1.32 2.31 4.252", "Ru -1.32 -0.749 -2.12", "Ru 1.32 -0.749 -2.12", "Ru -1.32 2.31 4.252", "Ru 0 4.684 0.005", "Ru 0 -3.122 2.127"]}, "run_times": ["r²SCAN relaxation of the perfect crystal (2 atoms): 9 s on 8 vCPUs (AMD EPYC).", "r²SCAN relaxations and nudged elastic band in the DFT code (71 atoms): 5,094 s on 16 vCPUs (Intel Xeon 6975P-C).", "r²SCAN single points along a jump, with their models in local orbitals, in the DFT code (71 atoms): 2,561 s on 16 vCPUs (Intel Xeon 6975P-C).", "PBEsol stresses of the perfect crystal, for its volume, in the DFT code (2 atoms): 14 s on 8 vCPUs (AMD EPYC).", "PBEsol single points along a jump, with their models in local orbitals, in the DFT code (71 atoms): 2,300 s on 16 vCPUs (Intel Xeon 6975P-C).", "RPBE stresses of the perfect crystal, for its volume, in the DFT code (2 atoms): 15 s on 8 vCPUs (AMD EPYC).", "RPBE single points along a jump, with their models in local orbitals, in the DFT code (71 atoms): 2,794 s on 16 vCPUs (Intel Xeon 6975P-C).", "LAK stresses of the perfect crystal, for its volume, in the DFT code (2 atoms): 19 s on 8 vCPUs (AMD EPYC).", "LAK single points along a jump, with their models in local orbitals, in the DFT code (71 atoms): 2,724 s on 16 vCPUs (Intel Xeon 6975P-C).", "r²SCAN residual resistivity in the DFT code (71 atoms): 841 s on 16 vCPUs (AMD EPYC 9755)."]}